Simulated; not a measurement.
{"formula": "Sc6Bi2Sb3Te", "space_group": "C2/m", "property": "Mössbauer parameters", "of": {"nucleus": "121Sb"}, "method": {"name": "r²SCAN+rVV10", "program": "dft", "known_error": "In our tests its isomer shifts missed 16 measured ones by 0.5 mm/s on average, and its quadrupole couplings missed 83 measured ones of various elements, three of them Sb's, by 10% in the median."}, "notes": ["The parameters are for atoms at rest. Velocities are for the γ ray of 37.13 keV. The coupling is eQVzz, for the ground level's tabulated quadrupole moment Q of −543 mb (Stone, IAEA, INDC(NDS)-0833, 2021). A site's number counts its element's sites in the structure's order.", "The isomer shift is against InSb, from the density at the nucleus by a straight line that is fitted to the measured shifts of 16 sites. In our tests that line put InSb itself at +0.47 mm/s, and not at zero. How well it ranks similar crystals hasn't been tested.", "Spin–orbit coupling is left out, which can move the gradients at and beside Bi, Sb and Te. In our tests it moved some heavy elements' by next to nothing, and Bi's in Bi₂Se₃ by over half."], "caution": "Some of these results are doubtful; see the notes after them.", "values": {"sites": {"Sb1": {"isomer_shift_mm_per_s": 1.46, "quadrupole_coupling_mm_per_s": -0.2}, "Sb2": {"isomer_shift_mm_per_s": 1.45, "quadrupole_coupling_mm_per_s": -0.07}}, "mean_isomer_shift_mm_per_s": 1.45}, "structure": {"cell": {"a": 18.188, "b": 4.172, "c": 8.345, "beta": 103.26}, "sites": [["Sc", "4i", 0.1652, 0, 0.0871], ["Sc", "4i", 0.1689, 0, 0.5799], ["Sc", "4i", 0.4984, 0, 0.7566], ["Bi", "4i", 0.3337, 0, 0.1675], ["Sb", "2a", 0, 0, 0], ["Sb", "4i", 0.3339, 0, 0.6663], ["Te", "2c", 0, 0, 0.5]], "relaxed_in": "r²SCAN+rVV10", "starting_structure": "a calculated one from the Alexandria database"}, "ground_state": {"method": "r²SCAN+rVV10", "program": "dft", "energy_above_hull_meV_per_atom": 7, "magnetic_order": "none"}, "notes_on_the_results": {"notes": ["At Sb1, a coarser mesh of k-points changes the quadrupole coupling by 0.07 mm/s.", "So its gradient, in 10²¹ V/m², isn't given as a value: Vzz = +0.46 towards a neighbouring Sc and η = 0.21.", "At Sb2, a coarser mesh of k-points changes the quadrupole coupling by 0.03 mm/s.", "So its gradient, in 10²¹ V/m², isn't given as a value: Vzz = +0.158 along b and η = 0.89.", "By Löwdin's projections, Sb1's valence shell holds 1.60 s and 4.11 p electrons, of which the p orbital along the axis of Vzz holds 1.37 electrons, and the two across it 1.37 each on average; Sb2's valence shell holds 1.60 s and 4.12 p electrons, of which the p orbital along the axis of Vzz holds 1.37 electrons, and the two across it 1.37 each on average. These counts move charge from anions to cations, so they compare only between sites with like neighbours, and to about 0.03 electron. In our tests an imbalance of under 0.2 electron followed the gradient poorly. In a few test crystals an s electron was worth about −19 mm/s of shift, and a p electron +1."]}, "run_times": {"this_property": ["r²SCAN+rVV10 single point with electric field gradients, 2 runs (12 atoms): 17 s (288 k-points) and 33 s (648 k-points) on 16 vCPUs (AMD EPYC).", "r²SCAN+rVV10 single point (12 atoms, 288 k-points): 27 s on 16 vCPUs (AMD EPYC).", "Together these used 21 vCPU-minutes."]}}